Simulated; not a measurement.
{"formula": "RbCu3F6", "space_group": "C2", "property": "band gap", "method": {"name": "HSE06, without phonons or spin–orbit coupling", "program": "dft", "known_error": "In our tests HSE06 and r²SCAN disagreed on which magnets are half-metals, as on Co₂MnSi and Co₂FeSi, and we have no test of one spin's gap against measurement."}, "notes": ["HSE06 exaggerates a metal's splitting of the spins, and can make a half-metal of one that really has no such gap, or no moments.", "The calculation keeps the crystal's symmetry, so it could miss a gap that needs orbitals or charges to order, or atoms to pair.", "The remaining notes are on the crystal's structure and ground state.", "Without a U, r²SCAN can turn an insulating oxide or halide with moments into a metal.", "r²SCAN can give a metal moments that are too large, or that the real one lacks, and can choose the wrong order."], "values": {"band_gap_eV": 0.0, "gap_of_one_spin_eV": 4.88, "sizes_of_the_largest_moments_within_atomic_spheres_μB": {"Cu": 0.6}}, "structure": {"cell": {"a": 9.362, "b": 6.389, "c": 5.927, "beta": 126.34}, "sites": [["Rb", "2a", 0, 0, 0], ["Cu", "2b", 0, 0.3339, 0.5], ["Cu", "4c", 0.2444, 0.5085, 0.2427], ["F", "2a", 0, 0.5793, 0], ["F", "2b", 0, 0.9473, 0.5], ["F", "4c", 0.1849, 0.3285, 0.4439], ["F", "4c", 0.1951, 0.2638, 0.8963]], "relaxed_in": "r²SCAN", "starting_structure": "a calculated one from the Alexandria database"}, "ground_state": {"method": "r²SCAN", "program": "dft", "energy_above_hull_meV_per_atom": 87, "band_gap_eV": 0.0, "magnetic_order": "ferromagnetic"}, "notes_on_the_results": {"notes": ["The valence and conduction bands overlap, by at least 0.09 eV.", "It is a half-metal in HSE06: the majority spin has a gap of 4.88 eV, with the Fermi level about 3.1 eV above the gap's lower edge.", "In r²SCAN it is a half-metal too.", "The remaining notes are on the crystal's structure and ground state.", "The crystal's relaxation began in space group P1 with 10 atoms in the primitive cell, and ended within 0.03 Å of the higher symmetry of space group C2."]}, "run_times": {"this_property": ["HSE06 single point with band energies, 2 runs (10 atoms, 5×5×5 k-mesh, bands at 13 k-points, spin-polarised): 2.6 to 2.9 min each on 16 vCPUs (Intel Xeon).", "PBEsol+U single point, 2 runs (10 atoms, 3×3×3 k-mesh, spin-polarised): 9 to 11 s each on 4 vCPUs (Intel Xeon).", "PBEsol+U search for the lowest filling of the orbitals (10 atoms, 3×3×3 k-mesh, spin-polarised, light settings): 24 s on 4 vCPUs (Intel Xeon).", "Together these used 90 vCPU-minutes."]}}